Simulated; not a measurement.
{"formula": "Ca3Cu3(PO4)4", "space_group": "P2_1/c", "property": "electronic permittivity and Born charges", "method": {"name": "HSE06 perturbation theory, with the ions held, on the structure from r²SCAN, in its magnetic order", "program": "dft", "known_error": "In our tests of HSE06 on 15 magnetic insulators, beside four in which it gave no value or didn't finish, the electronic permittivity was typically 6% from the measured one, and no crystal's mean error was much over 10%, except in two compounds of Eu, whose values were 20 and 51% too high."}, "notes": ["The indices and the reflectance, at normal incidence, hold well below the gap and above the vibrations, and the polarisability is by Clausius and Mossotti's relation. A single permittivity is a mean over directions, and the single index and the reflectance follow from the mean electronic permittivity. The principal indices are listed lowest first, and the birefringence is their spread.", "Tensors have x along a and y in the plane of a and b, and a Born tensor is that of the atom at its site's listed position, with a row for each direction of the field. An element's sites are numbered in the structure's order.", "The structure's stability wasn't tested in HSE06.", "The remaining notes are on the crystal's structure and ground state.", "r²SCAN can choose the wrong magnetic order, or give one to a crystal that really has none."], "caution": "Some of these results are doubtful; see the notes after them.", "values": {"electronic_permittivity": 2.9, "refractive_index": 1.7, "principal_refractive_indices": [1.657, 1.714, 1.734], "birefringence": 0.077, "reflectance_below_the_gap": 0.068, "electronic_polarisability_Å3_per_formula_unit": 29.4, "electronic_permittivity_tensor": [[2.75, 0, -0.01], [0, 2.94, 0], [-0.01, 0, 3.01]], "born_charges_e": [{"site": "Ca1", "mean": 2.56, "tensor": [[2.69, -0.19, -0.5], [0.15, 2.28, 0.03], [-0.28, 0.31, 2.7]]}, {"site": "Ca2", "mean": 2.5, "tensor": [[2.52, -0.08, -0.02], [0.13, 2.45, 0.01], [-0.05, 0.14, 2.52]]}, {"site": "Cu1", "mean": 1.96, "tensor": [[1.22, -0.14, -0.14], [-0.19, 2.62, 0.06], [-0.17, -0.06, 2.04]]}, {"site": "Cu2", "mean": 2.2, "tensor": [[1.96, -0.22, 0.27], [0.09, 2.18, -0.01], [0.16, -0.11, 2.45]]}, {"site": "P1", "mean": 3.51, "tensor": [[3.29, -0.16, 0.05], [0.49, 3.68, 0.11], [0.37, -0.18, 3.57]]}, {"site": "P2", "mean": 3.6, "tensor": [[3.6, -0.25, -0.08], [0.22, 3.58, -0.06], [0.23, 0.19, 3.63]]}, {"site": "O1", "mean": -1.85, "tensor": [[-1.49, -0.06, -0.07], [0.05, -2.61, -0.28], [-0.09, -0.31, -1.44]]}, {"site": "O2", "mean": -1.71, "tensor": [[-1.5, -0.44, 0.42], [-0.28, -1.77, 0.43], [0.38, 0.5, -1.86]]}, {"site": "O3", "mean": -1.77, "tensor": [[-2.25, -0.33, -0.15], [-0.57, -1.89, -0.21], [-0.32, -0.2, -1.16]]}, {"site": "O4", "mean": -1.76, "tensor": [[-1.17, -0.19, -0.31], [-0.04, -1.39, -0.05], [-0.38, -0.18, -2.72]]}, {"site": "O5", "mean": -1.75, "tensor": [[-1.81, 0.02, -0.48], [-0.02, -0.98, 0.07], [-0.54, 0.12, -2.45]]}, {"site": "O6", "mean": -1.78, "tensor": [[-1.97, 0.26, -0.03], [0.51, -1.98, -0.31], [-0.15, -0.25, -1.38]]}, {"site": "O7", "mean": -1.74, "tensor": [[-1.84, 0, 0.67], [-0.05, -1.27, -0.21], [0.59, -0.28, -2.1]]}, {"site": "O8", "mean": -1.72, "tensor": [[-1.29, -0.56, 0.05], [-0.47, -2.43, 0.07], [0.01, 0.09, -1.44]]}]}, "structure": {"cell": {"a": 8.914, "b": 4.893, "c": 16.543, "beta": 118.17}, "sites": [["Ca", "2a", 0, 0, 0], ["Ca", "4e", 0.3039, 0.0366, 0.2653], ["Cu", "2d", 0.5, 0, 0.5], ["Cu", "4e", 0.2049, 0.5288, 0.3803], ["P", "4e", 0.0359, 0.5167, 0.16], ["P", "4e", 0.4375, 0.51, 0.5938], ["O", "4e", 0.0327, 0.6717, 0.6433], ["O", "4e", 0.0925, 0.1435, 0.601], ["O", "4e", 0.1399, 0.5728, 0.8518], ["O", "4e", 0.1767, 0.0364, 0.7608], ["O", "4e", 0.2641, 0.5569, 0.5089], ["O", "4e", 0.4276, 0.1911, 0.9183], ["O", "4e", 0.4364, 0.599, 0.6808], ["O", "4e", 0.5025, 0.7098, 0.8998]], "relaxed_in": "r²SCAN", "starting_structure": "a measured one from the Crystallography Open Database"}, "ground_state": {"method": "r²SCAN", "program": "dft", "energy_above_hull_meV_per_atom": 0, "magnetic_order": "ferrimagnetic", "kind_of_order_is_decided_in_this_method": false}, "notes_on_the_results": {"notes": ["Where the gap without exact exchange is narrow or closed, as it is here, HSE06's electronic permittivity can be far off.", "The remaining notes are on the crystal's structure and ground state.", "The magnetic order is undecided, since the lowest states are too close to rank with confidence.", "Without a U, the gap in r²SCAN of a compound with moments on an open d shell can be several times too narrow."]}, "run_times": {"this_property": ["HSE06 single point (52 atoms, 16 k-points, spin-polarised): 95 s on 16 vCPUs (AMD EPYC).", "HSE06 DFPT permittivity and Born charges with their ground state (52 atoms, 16 k-points, further k-points of its own for the field's response, spin-polarised): 45 min on 32 vCPUs (Intel Xeon).", "Together these used 24 vCPU-hours."]}}